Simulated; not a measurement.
{"formula": "Ca2Ga0.714Al1.286O5", "space_group": "Ima2", "property": "random alloy", "of": {"alloy": "Ca2(Ga1-xAlx)2O5", "x": 0.643}, "method": {"name": "r²SCAN on a special quasirandom cell of 126 atoms, at 0 K and without the entropy of mixing; the gap is HSE06's without spin–orbit coupling, self-consistent on one k-point, plus what a dense mesh adds in the end members, and with degenerate band edges averaged", "program": "The DFT code, and icet 4.0 for the arrangement", "known_error": "In our tests on crystals other than halides to which it gave 4 to 6 eV, HSE06 missed 14 measured band gaps by 0.4 eV on average, nearly always too narrow, and 28 edges of absorption by as much, either way; in 15 alloys, mostly of tetrahedral semiconductors, its bowing was 0.2 eV off on average."}, "notes": ["The distances are means over each shared site's 4 or 6 nearest atoms.", "Ga is spread evenly over 2 kinds of site, though real atoms may prefer one.", "The formation energy is relative to fcc Ca, fcc Al, α-Ga and O₂ molecules."], "caution": "Some of these results are doubtful; see the notes after them.", "values": {"band_gap_eV": 4.83, "band_gap_with_spin_orbit_eV": 4.83, "gap_type": null, "valence_top_at": "Γ", "conduction_bottom_at": "Γ", "bowing_at_this_x_eV": 0.07, "end_members_gaps_in_this_structure_eV": {"Ca2Ga2O5": 4.02, "Ca2Al2O5": 5.3}, "mixing_energy_meV_per_atom": 1.7, "interaction_parameter_eV_per_shared_site": 0.034, "formation_energy_eV_per_atom": -3.065, "density_g_per_cm3": 3.9, "volume_Å3_per_atom": 11.56, "volume_above_vegards_law_percent": 0.0, "mean_nearest_neighbour_distances_Å": {"Ga–O": 1.94, "Al–O": 1.87}}, "structure": {"cell": {"a": 14.459, "b": 5.462, "c": 5.27}, "sites": [["Ca", "8c", 0.1072, 0.0257, 0], [{"Ga": 0.357, "Al": 0.643}, "4a", 0, 0, 0.4921], [{"Ga": 0.357, "Al": 0.643}, "4b", 0.25, 0.573, 0.0409], ["O", "4b", 0.25, 0.6318, 0.3824], ["O", "8c", 0.0116, 0.7471, 0.2434], ["O", "8c", 0.1412, 0.0608, 0.4728]], "relaxed_in": "r²SCAN", "starting_structure": "one between the relaxed Ca2Ga2O5 and Ca2Al2O5, both begun in the structure of Ca2Ga2O5, which is a calculated one from the Materials Project"}, "ground_state": {"method": "r²SCAN", "program": "dft", "energy_above_hull_meV_per_atom": 7}, "notes_on_the_results": {"notes": ["The direct and indirect gaps are too close to tell which is the smaller.", "Among measured and predicted phases the hull is of Ca2GaAlO5 (Ima2) and Ca2Al2O5 (Ima2), and lies 5 meV per atom below the end members in this structure, from which the mixing energy is taken.", "The structure is the supercell's average, in Ca2Ga2O5's symmetry, and the atoms lie up to 0.12 Å from its sites. A learned potential took the relaxation's first steps, and DFT finished it."]}, "run_times": {"this_property": ["r²SCAN single point, 2 runs (18 atoms): 25 s (48 k-points, spin-polarised) and 25 s (200 k-points) on 4 vCPUs (AMD EPYC).", "r²SCAN relaxation (18 atoms, 48 k-points, 5 steps): 21 s on 4 vCPUs (AMD EPYC).", "r²SCAN single point with band energies (18 atoms, 48 k-points, bands at 62 k-points): 15 s on 16 vCPUs (AMD EPYC).", "r²SCAN single point with band energies (18 atoms, 48 k-points, bands at 4 k-points): 12 s on 4 vCPUs (AMD EPYC).", "The learned potential PET-MAD, first guess at the structure, which DFT may not use (18 atoms): 16 s on 4 vCPUs (Intel Xeon).", "r²SCAN single point, 4 runs (18 atoms): from 23 s (56 k-points) to 28 s (72 k-points, spin-polarised) on 4 vCPUs (Intel Xeon), summing to 1.8 min.", "r²SCAN relaxation, 2 runs (4 steps): 10 s (18 atoms, 72 k-points) and 2.1 min (126 atoms, 2×2×2 k-mesh) on 16 vCPUs (Intel Xeon).", "r²SCAN single point with band energies, 2 runs: 16 s (18 atoms, 72 k-points, bands at 78 k-points) and 33 s (126 atoms, 1 k-point, bands at 2 k-points) on 16 vCPUs (Intel Xeon).", "r²SCAN single point with band energies, 3 runs (18 atoms): from 10 s (7 k-points, bands at 2 k-points) to 21 s (72 k-points, bands at 15 k-points) on 4 vCPUs (Intel Xeon), summing to 41 s.", "The learned potential PET-MAD, relaxations of the shaken end members, with the choice of their supercell (126 atoms): 68 s on 4 vCPUs (AMD EPYC).", "HSE06 single point with band energies, 4 runs (18 atoms, bands at 2 k-points): from 17 s (32 k-points) to 32 s (7 k-points) on 16 vCPUs (Intel Xeon), summing to 1.8 min.", "icet and the learned potential PET-MAD, search for a special quasirandom structure, and its relaxation to start DFT from (126 atoms): 69 s on 4 vCPUs (Intel Xeon).", "r²SCAN+SOC single point with band energies, 2 runs (18 atoms, 7 k-points, bands at 2 k-points): 25 to 30 s each on 4 vCPUs (Intel Xeon).", "HSE06 single point with unfolded bands (126 atoms, 1 k-point, bands at 2 k-points): 27 min on 16 vCPUs (Intel Xeon).", "Together these used 8.9 vCPU-hours.", "Its runs, timed or not, include those on its pure end members."]}}